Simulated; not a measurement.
{"material": "amorphous SiO₂/largely crystalline HfO₂ with an oxide layer of 75% Ti and 25% Mo", "family": "dipole layers between amorphous silica and largely crystalline hafnia", "design": {"dopant": "Ti", "codopant": "Mo", "share": 25}, "added_cations_1e14_per_cm2": {"Mo": 1.81, "Ti": 5.44}, "method": "Learned potentials made this structure. NEP89 quenched the two films, and PET-MAD relaxed them, and then, with every mass set to 25 u, melted the middle of the stack at 5000 K, held it at 3200 K for 4.5 ps, cooled it to 1400 K in 9 ps and then to 100 K, and relaxed it. r²SCAN at 500 eV (PAW, Γ point, dipole correction) then relaxed it for up to 12 steps, towards 0.12 eV/Å. Atoms tagged 0 stayed where the potentials put them, and those tagged 2 moved as one body. The undoped stacks' and crystalline oxides' values were calculated beforehand in the DFT code, with the same PAW files. A threshold shift is the vacuum step of a blank, which is the same stack with a layer of HfO₂, less this stack's.", "check_against_measurements": "This method missed its check: for six elements, differences between mean shifts were 0.32 V off, where 0.25 was allowed and predicting no change gives 0.44. That supports a large change's direction, and not its size. The other quantities are unchecked. No measured shift was compared for Mo. Measured with Ti alone, in other stacks: about +0.25 V for 1 nm of its oxide (Maeng et al., Applied Physics Letters 96, 082905, 2010).", "limits": "There is no silicon channel, gate metal or fixed charge, and the layer was put at the interface by hand. The potentials have no explicit long-range electrostatics. PET-MAD's energies favour large dipoles more than r²SCAN's do, so it probably exaggerates differences between layers. The slab's free faces can set its gap. The melt's height is fixed by an assumed volume for each oxide, which the added thickness mostly repeats.", "note": "This is one small glass. Its step scatters from glass to glass by 0.6 to 1.2 V, depending on the layer, so only the mean of many is a prediction. A state's shares are as the DFT code divides it among the atoms, and another division would give other shares.", "zero_of_the_shifts": "The blank only adds HfO₂ to HfO₂, which should shift nothing, yet its vacuum step lies 0.26 ± 0.05 V from that of the stack with no layer, for an unknown cause. So the zero of these shifts is unsure by about that much, and those from the blank were mostly more negative than the measured ones. This layer's mean shift is negative from the blank and positive from the stack with no layer, so the calculation doesn't show which way it moves a threshold.", "threshold_shift_of_all_cells_V": {"mean": -0.128, "standard_error": 0.061, "cells": 125, "mean_from_the_stack_with_no_layer": 0.131}, "r2SCAN": {"vacuum_step_hafnia_less_silica_eV": 0.277, "slab_gap_eV": 0.993, "highest_filled_state_shares": {"O": 0.95, "Si": 0.0, "Hf": 0.05, "Ti": 0.0, "Mo": 0.0}, "lowest_empty_state_shares": {"O": 0.39, "Si": 0.03, "Hf": 0.0, "Ti": 0.0, "Mo": 0.58}, "threshold_shift_V": -2.099, "largest_force_left_eV_per_angstrom": 0.074, "dopants": {"Mo": {"effective_coordination_number": 4.26, "oxygen_bond_angstrom": 1.796, "share_of_its_oxygens_on_Si": 0.56, "share_of_its_oxygens_on_Hf": 0.11}, "Ti": {"effective_coordination_number": 4.07, "oxygen_bond_angstrom": 1.839, "share_of_its_oxygens_on_Si": 0.5, "share_of_its_oxygens_on_Hf": 0.42}}, "Si_O_Si_bridges": 38, "oxygens_on_one_Si": 20, "O_O_bonds": 0}, "structure_from_the_learned_potentials": {"cell_angstrom": [10.5, 10.5, 29.0], "elements": "O O Si O O O O O O Si Si Si Si O O Si O Si O O O Si Si O O Si O O Si O O O O Si O Si Si O O Si O O O O O O O O Si O O O Si O O O O Si Si Si Si O Si Si O O O O O Si O O Hf O O Hf O Hf Hf O O O Hf Hf O O Hf O Hf O Hf O O O Hf O Hf O O O O O Hf O O O O O O O O O O O O O O O O Hf O O Hf Hf O O O Hf O O Hf Hf O O O Hf O O Hf Hf O Hf Hf Hf O O O Ti O Mo O O O O O O Ti Ti O Ti Ti O O Ti O O O O Mo O", "tags": "11001001010010001110111011101010100111100110100101100101011000010011101021212121212121112222221211111221222211121111211111121122221122221221212211111111111111111111111111", "positions_angstrom": [[9.929, 2.606, 12.847], [4.463, 8.786, 9.69], [0.344, 5.976, 6.022], [9.718, 9.804, 5.211], [2.902, 2.161, 8.791], [4.152, 6.838, 7.709], [7.251, 0.693, 5.095], [9.271, 4.563, 10.894], [0.529, 8.757, 7.33], [7.797, 0.006, 10.985], [0.458, 9.596, 8.702], [3.5, 6.407, 6.282], [3.049, 5.375, 11.133], [6.832, 5.11, 6.572], [0.654, 3.058, 7.754], [5.507, 4.121, 6.441], [7.094, 10.261, 9.562], [9.396, 8.198, 10.986], [7.736, 5.47, 8.917], [6.113, 8.684, 7.715], [1.513, 5.147, 11.659], [4.175, 3.163, 9.163], [7.944, 5.498, 10.494], [4.323, 5.068, 5.825], [0.225, 7.615, 11.708], [0.782, 6.313, 12.565], [6.28, 5.432, 13.839], [5.189, 3.599, 7.949], [1.286, 2.04, 8.79], [5.562, 2.706, 5.569], [6.542, 5.228, 11.227], [8.28, 10.356, 7.298], [7.647, 2.826, 10.723], [6.818, 10.139, 7.982], [4.544, 0.043, 5.179], [3.116, 10.446, 13.828], [2.987, 2.486, 18.043], [6.645, 0.756, 11.849], [9.743, 8.967, 9.588], [5.759, 1.071, 5.732], [3.595, 9.379, 7.329], [4.124, 5.081, 12.298], [5.078, 2.339, 10.236], [9.48, 6.137, 6.952], [1.841, 8.657, 17.825], [8.721, 3.647, 7.303], [3.735, 7.748, 5.32], [1.741, 9.335, 9.696], [0.486, 8.895, 5.695], [1.935, 1.061, 14.042], [8.39, 6.986, 10.806], [1.92, 6.02, 6.5], [4.563, 8.34, 8.133], [5.832, 3.136, 12.632], [1.916, 9.595, 5.251], [3.446, 4.455, 9.851], [0.292, 7.362, 5.126], [5.69, 4.758, 12.545], [6.242, 2.255, 11.356], [8.717, 0.44, 5.827], [3.476, 9.358, 5.701], [0.119, 4.393, 5.544], [10.071, 3.192, 6.538], [9.339, 5.869, 14.811], [9.642, 1.796, 5.825], [0.574, 0.648, 8.326], [1.892, 6.922, 13.549], [3.129, 9.764, 12.361], [2.828, 3.945, 17.268], [8.234, 5.179, 7.44], [8.437, 9.258, 11.781], [5.866, 0.78, 7.328], [6.517, 5.915, 22.378], [8.342, 3.083, 18.06], [4.768, 7.029, 22.087], [6.557, 7.058, 18.52], [6.516, 4.542, 23.85], [4.902, 4.387, 19.811], [1.27, 3.252, 23.478], [6.279, 0.509, 20.072], [3.019, 4.543, 23.849], [2.985, 5.375, 20.137], [8.268, 8.502, 23.474], [1.431, 10.325, 16.477], [1.271, 9.757, 21.891], [10.216, 8.484, 19.528], [8.347, 4.405, 19.818], [9.95, 5.674, 20.29], [3.017, 5.915, 22.376], [3.018, 9.792, 23.85], [10.018, 0.669, 22.374], [10.018, 4.545, 23.851], [3.018, 2.102, 23.905], [6.518, 7.352, 23.903], [1.421, 9.641, 19.779], [1.27, 4.506, 21.894], [10.257, 7.731, 17.555], [6.558, 5.753, 20.256], [1.812, 2.612, 19.197], [3.04, 8.227, 20.059], [2.886, 1.249, 17.025], [8.266, 4.507, 21.895], [8.268, 3.251, 23.478], [5.671, 0.423, 17.204], [10.018, 2.104, 23.902], [3.017, 7.351, 23.901], [4.768, 1.78, 22.088], [10.018, 7.355, 23.902], [9.942, 3.149, 20.133], [4.689, 7.443, 14.275], [7.328, 1.067, 15.022], [8.266, 9.756, 21.89], [4.437, 2.623, 18.827], [6.21, 3.228, 16.852], [0.102, 1.491, 16.025], [3.133, 0.288, 20.199], [8.268, 7.031, 22.086], [8.301, 7.079, 14.563], [4.826, 8.294, 18.16], [6.624, 1.865, 18.448], [1.22, 6.132, 18.313], [6.619, 3.239, 19.955], [10.078, 1.9, 18.588], [6.518, 0.666, 22.378], [0.251, 3.89, 17.732], [0.803, 0.344, 18.271], [10.017, 9.795, 23.844], [1.269, 8.502, 23.474], [4.768, 9.753, 21.893], [1.27, 1.783, 22.087], [8.425, 9.556, 19.669], [1.054, 4.53, 19.722], [4.769, 4.504, 21.892], [6.519, 2.102, 23.904], [6.519, 9.793, 23.849], [4.769, 8.499, 23.476], [4.841, 5.772, 18.413], [8.268, 1.783, 22.086], [3.018, 0.666, 22.378], [3.161, 6.992, 18.456], [1.268, 7.032, 22.086], [4.775, 9.555, 19.811], [10.017, 5.917, 22.378], [4.769, 3.251, 23.476], [8.345, 0.642, 18.404], [6.462, 8.966, 15.29], [4.582, 0.51, 14.263], [1.349, 4.848, 16.679], [1.191, 3.856, 15.026], [5.996, 0.143, 15.463], [2.805, 6.492, 16.333], [2.719, 9.345, 15.015], [10.387, 6.233, 16.028], [0.649, 2.514, 10.256], [8.262, 8.198, 18.014], [10.097, 5.617, 13.391], [3.046, 7.441, 14.836], [0.609, 2.291, 14.548], [10.039, 0.445, 20.31], [3.03, 8.751, 10.788], [6.47, 6.969, 14.854], [10.394, 9.092, 16.196], [8.601, 4.478, 15.27], [7.507, 4.393, 16.751], [6.477, 6.199, 16.439], [9.158, 0.939, 10.814], [3.027, 6.962, 10.829], [8.037, 5.556, 18.178], [9.54, 2.73, 11.154], [6.629, 8.478, 19.992]]}, "structure_after_r2SCAN": {"cell_angstrom": [10.5, 10.5, 29.0], "elements": "O O Si O O O O O O Si Si Si Si O O Si O Si O O O Si Si O O Si O O Si O O O O Si O Si Si O O Si O O O O O O O O Si O O O Si O O O O Si Si Si Si O Si Si O O O O O Si O O Hf O O Hf O Hf Hf O O O Hf Hf O O Hf O Hf O Hf O O O Hf O Hf O O O O O Hf O O O O O O O O O O O O O O O O Hf O O Hf Hf O O O Hf O O Hf Hf O O O Hf O O Hf Hf O Hf Hf Hf O O O Ti O Mo O O O O O O Ti Ti O Ti Ti O O Ti O O O O Mo O", "tags": "11001001010010001110111011101010100111100110100101100101011000010011101021212121212121112222221211111221222211121111211111121122221122221221212211111111111111111111111111", "positions_angstrom": [[9.872, 2.696, 12.814], [4.474, 8.812, 9.679], [0.344, 5.976, 6.022], [9.718, 9.804, 5.211], [2.903, 2.152, 8.771], [4.152, 6.838, 7.709], [7.251, 0.693, 5.095], [9.24, 4.597, 10.856], [0.529, 8.757, 7.33], [7.781, 0.049, 10.979], [0.458, 9.596, 8.702], [3.5, 6.407, 6.282], [3.026, 5.389, 11.088], [6.832, 5.11, 6.572], [0.654, 3.058, 7.754], [5.507, 4.121, 6.441], [7.083, 10.283, 9.556], [9.372, 8.241, 10.967], [7.725, 5.497, 8.901], [6.113, 8.684, 7.715], [1.485, 5.2, 11.602], [4.161, 3.17, 9.16], [7.916, 5.541, 10.483], [4.323, 5.068, 5.825], [0.225, 7.67, 11.637], [0.78, 6.38, 12.512], [6.188, 5.556, 13.814], [5.189, 3.599, 7.949], [1.286, 2.04, 8.791], [5.562, 2.706, 5.569], [6.516, 5.274, 11.209], [8.28, 10.356, 7.298], [7.626, 2.867, 10.674], [6.818, 10.139, 7.982], [4.544, 0.043, 5.179], [3.085, 10.596, 13.723], [2.918, 2.666, 17.952], [6.63, 0.803, 11.834], [9.719, 9.008, 9.565], [5.759, 1.071, 5.732], [3.595, 9.379, 7.329], [4.088, 5.062, 12.248], [5.054, 2.376, 10.254], [9.48, 6.137, 6.952], [1.772, 8.838, 17.749], [8.721, 3.647, 7.303], [3.735, 7.748, 5.32], [1.747, 9.322, 9.665], [0.486, 8.895, 5.695], [1.958, 1.265, 13.825], [8.364, 7.031, 10.779], [1.92, 6.02, 6.5], [4.563, 8.34, 8.133], [5.864, 3.199, 12.633], [1.916, 9.595, 5.251], [3.405, 4.466, 9.798], [0.292, 7.362, 5.126], [5.661, 4.814, 12.538], [6.244, 2.311, 11.354], [8.717, 0.44, 5.827], [3.476, 9.358, 5.701], [0.119, 4.393, 5.544], [10.071, 3.192, 6.538], [9.285, 6.017, 14.712], [9.642, 1.796, 5.825], [0.574, 0.648, 8.326], [1.899, 7.014, 13.461], [3.108, 9.833, 12.287], [2.768, 4.122, 17.167], [8.234, 5.179, 7.44], [8.426, 9.304, 11.767], [5.866, 0.78, 7.328], [6.439, 6.109, 22.287], [8.281, 3.279, 17.961], [4.69, 7.223, 21.996], [6.479, 7.262, 18.437], [6.438, 4.736, 23.759], [4.833, 4.577, 19.719], [1.192, 3.446, 23.387], [6.195, 0.691, 19.941], [2.941, 4.736, 23.758], [2.916, 5.56, 20.034], [8.19, 8.696, 23.383], [1.364, 10.468, 16.426], [1.193, 9.951, 21.8], [10.133, 8.687, 19.433], [8.27, 4.602, 19.731], [9.877, 5.869, 20.18], [2.939, 6.109, 22.284], [2.94, 9.986, 23.759], [9.94, 0.863, 22.283], [9.94, 4.739, 23.76], [2.94, 2.296, 23.814], [6.44, 7.545, 23.812], [1.348, 9.823, 19.703], [1.192, 4.7, 21.803], [10.162, 7.897, 17.487], [6.482, 5.938, 20.159], [1.74, 2.806, 19.103], [2.962, 8.404, 19.977], [2.813, 1.428, 16.928], [8.188, 4.701, 21.804], [8.19, 3.445, 23.387], [5.676, 0.65, 16.997], [9.94, 2.297, 23.811], [2.939, 7.545, 23.81], [4.69, 1.974, 21.996], [9.94, 7.548, 23.811], [9.872, 3.349, 20.054], [4.648, 7.646, 14.176], [7.312, 1.312, 14.802], [8.188, 9.95, 21.799], [4.365, 2.805, 18.734], [6.127, 3.456, 16.776], [0.1, 1.626, 15.856], [3.052, 0.474, 20.092], [8.19, 7.225, 21.995], [8.257, 7.215, 14.379], [4.748, 8.494, 18.071], [6.558, 2.064, 18.344], [1.153, 6.311, 18.208], [6.549, 3.427, 19.848], [10.003, 2.084, 18.536], [6.44, 0.86, 22.286], [0.191, 4.066, 17.623], [0.728, 0.537, 18.189], [9.939, 9.989, 23.753], [1.191, 8.696, 23.383], [4.69, 9.947, 21.802], [1.192, 1.977, 21.996], [8.335, 9.752, 19.583], [0.984, 4.722, 19.641], [4.691, 4.698, 21.801], [6.441, 2.295, 23.812], [6.441, 9.986, 23.758], [4.691, 8.693, 23.385], [4.778, 5.958, 18.311], [8.19, 1.976, 21.995], [2.94, 0.86, 22.287], [3.095, 7.172, 18.377], [1.19, 7.225, 21.994], [4.691, 9.736, 19.739], [9.939, 6.111, 22.287], [4.691, 3.444, 23.385], [8.273, 0.838, 18.314], [6.509, 9.169, 15.112], [4.564, 0.651, 14.111], [1.292, 5.02, 16.587], [1.161, 4.047, 14.922], [6.02, 0.344, 15.276], [2.761, 6.688, 16.25], [2.648, 9.527, 14.916], [10.316, 6.418, 15.921], [0.642, 2.532, 10.241], [8.177, 8.399, 17.934], [10.07, 5.712, 13.314], [3.01, 7.619, 14.76], [0.641, 2.458, 14.434], [9.955, 0.639, 20.218], [3.035, 8.761, 10.774], [6.435, 7.158, 14.744], [10.307, 9.262, 16.137], [8.539, 4.645, 15.179], [7.449, 4.585, 16.67], [6.442, 6.446, 16.342], [9.13, 0.993, 10.806], [3.046, 6.969, 10.761], [7.975, 5.763, 18.086], [9.523, 2.777, 11.122], [6.546, 8.66, 19.916]]}, "run_times": ["melt and quench of 2 cells with the learned potential PET-MAD, 64 runs (170 atoms): 2,052 to 5,872 s each on 4 vCPUs (AMD EPYC, Intel Xeon).", "r²SCAN relaxation, 127 runs (170 atoms): 117 to 719 s each on 16 vCPUs (AMD EPYC, Intel Xeon).", "HSE06 single point, 4 runs (170 atoms): 478 to 1,026 s each on 16 vCPUs (AMD EPYC, Intel Xeon)."]}